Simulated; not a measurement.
{"formula": "BaCaGa4O8", "space_group": "Imm2", "property": "band gap", "method": {"name": "HSE06, without phonons or spin–orbit coupling, but for the values that name the coupling", "program": "dft"}, "notes": ["Coordinates of k are in the reciprocal axes of the conventional cell."], "values": {"band_gap_eV": 4.93, "gap_type": "direct", "valence_top_at": "Γ", "conduction_bottom_at": "Γ", "least_direct_gap_eV": 4.93, "band_gap_with_spin_orbit_eV": 4.92}, "structure": {"cell": {"a": 8.236, "b": 9.186, "c": 5.158}, "sites": [["Ba", "2a", 0, 0, 0], ["Ca", "2b", 0, 0.5, 0.4208], ["Ga", "8e", 0.2084, 0.3326, 0.9496], ["O", "4c", 0.1925, 0, 0.5633], ["O", "4d", 0, 0.3262, 0.0786], ["O", "8e", 0.2047, 0.3345, 0.5917]], "relaxed_in": "r²SCAN", "starting_structure": "a measured one from the Crystallography Open Database"}, "ground_state": {"method": "r²SCAN", "program": "dft", "energy_above_hull_meV_per_atom": 0, "band_gap_eV": 3.85, "magnetic_order": "none"}, "notes_on_the_results": {"notes": ["The valence bands are as high at a point near k = (0, 0.25, 0), to within 0.01 eV.", "The gap with spin–orbit coupling is HSE06's, less the 0.01 eV that the coupling takes from the gap in r²SCAN on this structure."], "on_the_method": {"known_error": "In our tests on crystals other than halides to which it gave 4 to 6 eV, HSE06 missed 14 measured band gaps by 0.4 eV on average, nearly always too narrow, and 28 edges of absorption by as much, either way."}}, "run_times": {"this_property": ["HSE06 single point with band energies (14 atoms, 32 k-points, bands at 1 k-point): 28 s on 16 vCPUs (AMD EPYC).", "r²SCAN+SOC single point with band energies (14 atoms, 45 k-points, with a search for the band edges): 62 s on 16 vCPUs (AMD EPYC).", "Together these used 24 vCPU-minutes.", "Of these, the runs added for a study of the band edges with spin–orbit coupling used 17 vCPU-minutes."]}}